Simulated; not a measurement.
{"property": "binding of a point defect to a dislocation", "host": "Si", "host_structure": "diamond-cubic", "dislocation": "Lomer edge dislocation", "burgers_vector": "1/2⟨110⟩, 3.85 Å long", "line": "⟨110⟩", "glide_plane": "{001}", "form": "5/7 ring (rings as seen along the line)", "defect": "interstitial Hf", "series": ["Interstitials at the Lomer edge dislocation in Si, by defect", "Interstitial Hf at the dislocations of Si, by dislocation", "Interstitial Hf at the Lomer edge dislocation in diamond-cubic elements, by host"], "definition": "The defect's energy in the perfect crystal less that at its best place found at the core, each over the same cell without it, so that a positive value means attraction. The defect is defined by the atoms added and removed, and may take any shape. The main value has the Fermi level at the middle of each method's own gap, and on each side the charge that HSE06 makes stable there, among those found. The cores' own bands keep their filling.", "cell": "A periodic cell of 560 atoms, 15.4 Å long along the line, has two straight dislocations of opposite sign. Each lies 19 Å from the nearest other, and the cell was strained to cancel its mean stress, except along the line. One dislocation takes the defect.", "method": "Plane-wave PAW DFT in our DFT code, at 0 K, with no vibrations or spin–orbit coupling. Every run has a cutoff of 330 eV (the middle of its fade, and below the program's default for many elements) and Gaussian smearing of 0.01 eV. r²SCAN relaxed the structures, at its own lattice. The values in HSE06 and a dielectric-dependent r²SCAN hybrid (8.5% exact exchange, which is 1/ε∞ in r²SCAN) are single points on those. Each supercell's energy follows our DFT code's search for lower electronic states, magnetic ones included. The reference is a perfect supercell of 576 atoms with the same length along the line. Forces are under 0.02 eV/Å, at the k-point (¼, ¼, ¼). Charged cells have Kumagai and Oba's correction, with r²SCAN's static permittivity (a mean of 11.7), and the two cells are aligned by the potential at the atoms farthest from the cores. A charge counts only where our own test finds its carriers bound to the defect, and not spread through the cell or along a core. A carrier that only a hybrid's own relaxation would trap is missed.", "search": "At the core the learned potential PET-MAD made 96 relaxations, from unlike hollows and other places and from random leaps. At each charge of the main search another learned potential relaxed 76 starts. In 208 more in all, the interstitial had changed places with a near atom. DFT relaxed 18 structures: the lowest of those, and at other charges its own lowest. The perfect crystal was searched likewise, with 6 in DFT.", "known_errors": "This kind of calculation missed its small check against measurements. In Si, r²SCAN binds neutral O 44% and neutral B 90% more strongly than measured, and neutral Au 53% more weakly, though measurements average over sites. A weaker check of sites, mostly against images of nitride alloys, passed with 9 of 10: in eight cases in GaN, AlN and diamond (four from one experiment) r²SCAN puts the solute on the observed side of the core, as its size alone would, and in GaN it picks the dislocation that gathers more Al, but not the one that gathers more Mg. Binding energies in other hosts, and the charge levels, are unchecked. In 15 repeats, a cell with 1.8 times the atoms changed r²SCAN's binding by 0.025 eV (3%) on average, and by up to 0.08 eV (20%) for a charged dopant in GaAs. In 5, a longer line changed it by 0.016 eV (1%) on average. In 29 random cases, two searches from different seeds, one twice as wide and neither with exchanges of atoms, gave main values within 0.05 eV in 25. For a vacancy and an interstitial in SiC they differed by 0.6 and 0.7 eV (19 and 66%). In 6 cases the energy at some charge differed by over 0.1 eV, so the other charges and the levels are less sure. On 67 bindings in 14 semiconductors, r²SCAN in VASP differed by 0.024 eV (2%) on average, and at most by 0.18 eV (43%), for Cu in InP. That leaves out five in which VASP ended in another spin state, and those in which it gave no value. In 58 tests of r²SCAN, PBEsol and RPBE on small cells, these settings gave forces within 0.5% of those at 600 eV with the default cores.", "doubts": ["Some of these results are doubtful; see the notes after them."], "charge": {"at_the_core": 0, "in_the_perfect_crystal": 1}, "binding_energy_eV": {"r²SCAN": 1.65, "HSE06": 1.64, "dielectric-dependent r²SCAN hybrid": 1.67}, "by_charge": {"+3": {"r²SCAN at the core": "not calculated", "r²SCAN in the perfect crystal": "10 Si at 2.51–2.85 Å, 1.0 μB, and metastable, as freeing carriers to a band gains 0.13 eV"}, "+2": {"r²SCAN at the core": "10 Si at 2.57–3.08 Å, 0.0 μB, but not stable while the clean core is neutral, so the core itself may hold these carriers", "r²SCAN in the perfect crystal": "10 Si at 2.47–2.87 Å, 0.0 μB"}, "+1": {"r²SCAN at the core": "9 Si at 2.63–3.20 Å, 1.0 μB", "r²SCAN in the perfect crystal": "10 Si at 2.51–2.80 Å, 3.0 μB", "binding_eV": {"r²SCAN": 1.4, "HSE06": 1.4}}, "0": {"r²SCAN at the core": "9 Si at 2.61–3.23 Å, 0.0 μB", "r²SCAN in the perfect crystal": "10 Si at 2.48–2.87 Å, 0.0 μB", "binding_eV": {"r²SCAN": 1.89, "HSE06": 2.02}}, "−1": {"r²SCAN at the core": "9 Si at 2.56–3.13 Å, 1.0 μB, but not stable while the clean core is neutral, so the core itself may hold these carriers", "r²SCAN in the perfect crystal": "10 Si at 2.48–2.82 Å, 1.0 μB"}, "−2": {"r²SCAN at the core": "leaves electrons in a band", "r²SCAN in the perfect crystal": "10 Si at 2.49–2.80 Å, 0.0 μB, and metastable, as freeing carriers to a band gains 0.16 eV"}}, "charge_levels": {"about": "Transitions between the charges that count, in eV above the perfect crystal's valence edge, so with no shallow, hydrogen-like ones. HSE06 has only the charges that r²SCAN makes stable in or near its gap, at the core or in the crystal. The core's are given only within the window in which the clean core stays neutral, as judged by the clean array's bands and by opening a bond to trap two carriers.", "r²SCAN": {"crystal's_gap": 0.77, "in_the_perfect_crystal": {"+1/0": 0.63, "0/−1": 0.72}, "window": [0.21, 0.54], "at_the_core": "none found", "binding_eV_with_the_Fermi_level_at_the_window's_ends": [1.47, 1.8]}, "HSE06": {"crystal's_gap": 1.15, "in_the_perfect_crystal": {"+3/+2": 0.07, "+2/+1": 0.25, "+1/0": 0.95, "0/−1": 1.1}, "window": [0.23, 0.93], "at_the_core": {"+1/0": 0.33}, "binding_eV_with_the_Fermi_level_at_the_window's_ends": [1.38, 2.0]}}, "by_place": {"about": "r²SCAN's binding at each unlike place that it relaxed, with the charge +1 there and in the perfect crystal. ", "columns": ["x from the core's middle (Å)", "y", "the clean site's volume (% over the crystal's)", "nearest atoms", "binding (eV)"], "rows": [[0.3, -1.5, 11.7, "9 Si at 2.63–3.20 Å, with 1 μB, for 3 in the crystal", 1.4], [0.0, -1.5, 12.1, "11 Si at 2.58–3.20 Å, with 1 μB, for 3 in the crystal", 1.32], [4.3, -0.5, 4.6, "10 Si at 2.59–3.12 Å, with 1 μB, for 3 in the crystal"], [-2.0, -4.3, 10.6, "9 Si at 2.59–2.96 Å, with 1 μB, for 3 in the crystal", 0.93], [0.5, -0.5, 7.6, "8 Si at 2.54–3.07 Å, with 1 μB, for 3 in the crystal", 0.84]]}, "structures_in_r²SCAN": {"about": "Of the main states. Atoms are given in Å from the guest, with z along the line, and at the core y normal to {001}. The crystal's nearest neighbours are 2.36 Å apart. An interstitial's clean site is the six nearest atoms of the clean cell. A Löwdin charge depends on its basis, and suits only a comparison of the two places.", "clean_core": {"period_ang": 3.85, "in_7.70_ang_of_line": {"rings_of_3_4_5_or_7_atoms": {"5": 4, "7": 4}, "atoms_without_their_four_usual_neighbours": {}}, "shortest_and_longest_bonds_ang": {"Si–Si": [2.27, 2.56]}, "least_and_greatest_bond_angle_deg": [96, 129]}, "at_the_core": {"ang_from_the_core's_middle": 1.6, "side": "away from the extra half-plane (stretched)", "clean_site's_Voronoi_volume_percent_over_the_crystal's": 11.7, "electron's_potential_energy_at_the_clean_site_over_the_far_atoms'_eV": -0.37, "nearest_atoms": "9 Si at 2.61–3.23 Å", "host_atoms_that_moved_over_0.3_bonds": 0, "Lowdin_charge_e": 0.51, "moment_added_to_the_cell_muB": 0.0, "atoms": ["Hf 0.00 0.00 0.00", "Si -0.66 -1.63 -1.93", "Si -0.66 -1.63 1.93", "Si 2.18 -0.17 -1.77", "Si 2.18 -0.17 1.77", "Si 0.96 2.75 0.00", "Si 2.77 1.19 0.00", "Si -1.49 2.73 0.00", "Si -0.52 -3.10 0.00", "Si -3.07 0.99 0.00", "Si -2.80 -0.37 -1.93", "Si -2.80 -0.37 1.93"]}, "in_the_perfect_crystal": {"nearest_atoms": "10 Si at 2.51–2.80 Å", "host_atoms_that_moved_over_0.3_bonds": 0, "Lowdin_charge_e": 0.06, "moment_added_to_the_cell_muB": 3.0, "guest's_Hirshfeld_moment_muB": 0.8, "charge_correction_eV": 0.07, "atoms": ["Hf 0.00 0.00 0.00", "Si 1.19 -0.84 -2.05", "Si 1.19 -0.84 2.05", "Si -2.37 -0.84 0.00", "Si 0.00 2.51 0.00", "Si -2.29 1.62 0.00", "Si 1.15 1.62 -1.98", "Si 1.15 1.62 1.98", "Si -1.14 -1.62 -1.98", "Si -1.14 -1.62 1.98", "Si 2.29 -1.62 0.00"]}}, "notes_on_the_results": {"doubts": ["So whatever happens over about 5 Å from a core may owe more to the cell than to a lone dislocation."]}, "run_times": ["r²SCAN relaxation of the host alone in the dipole's cell, with a search for lower electronic states, in our DFT code (560 atoms): 302 s on 32 vCPUs (AMD EPYC).", "a search of a defect's sites and shapes, with the learned potential PET-MAD, 2 runs (560 to 576 atoms): 298 to 400 s each on 16 vCPUs (AMD EPYC).", "r²SCAN relaxation of the defect in the dipole's cell, with a search for lower electronic states, in our DFT code, 18 runs (561 atoms): 42 to 164 s each on one H100.", "relaxations with a learned potential, and not DFT, 21 runs (561 to 577 atoms): 6 to 22 s each on one shared H100.", "HSE06 single point of the defect in the dipole's cell, with a search for lower electronic states, in our DFT code, 4 runs (561 atoms): 52 to 61 s each on one H100.", "HSE06 single point of the host alone in the dipole's cell, with a search for lower electronic states, in our DFT code (560 atoms): 49 s on one H100.", "r²SCAN relaxation of carriers that the clean core traps, in the dipole's cell, with a search for lower electronic states, in our DFT code, 2 runs (560 atoms): 529 to 591 s each on 32 vCPUs (AMD EPYC).", "dielectric-dependent r²SCAN hybrid single point of the defect in the dipole's cell, with a search for lower electronic states, in our DFT code (561 atoms): 72 s on one H100.", "dielectric-dependent r²SCAN hybrid single point of the host alone in the dipole's cell, with a search for lower electronic states, in our DFT code (560 atoms): 56 s on one H200.", "r²SCAN relaxation of the host alone in the perfect supercell, with a search for lower electronic states, in our DFT code (576 atoms): 321 s on 32 vCPUs (AMD EPYC).", "r²SCAN relaxation of the defect in the perfect supercell, with a search for lower electronic states, in our DFT code, 6 runs (577 atoms): 48 to 166 s each on one H100.", "HSE06 single point of the defect in the perfect supercell, with a search for lower electronic states, in our DFT code, 6 runs (577 atoms): 71 to 604 s each on one H100.", "HSE06 single point of the host alone in the perfect supercell, with a search for lower electronic states, in our DFT code (576 atoms): 47 s on one H100.", "dielectric-dependent r²SCAN hybrid single point of the defect in the perfect supercell, with a search for lower electronic states, in our DFT code (577 atoms): 70 s on one H100.", "dielectric-dependent r²SCAN hybrid single point of the host alone in the perfect supercell, with a search for lower electronic states, in our DFT code (576 atoms): 56 s on one H200."]}